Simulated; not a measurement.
{"formula": "C18H16F4N2", "space_group": "P-1", "property": "Bader charges", "method": {"name": "r²SCAN+rVV10, with Bader's analysis of the density", "program": "our DFT code", "known_error": "In our tests on over 100 crystals, our DFT code's and VASP's mean charges of an element differed by 0.01 e in the median, and by about 0.3 e at most, in perchlorates, where our DFT code's match a calculation with all the electrons."}, "notes": ["Sites are numbered by element in the order of the structure's list, and are given only where an element's atoms differ by 0.05 e or more.", "A Bader charge is not an oxidation state: in a salt it's usually smaller, and in an alloy it also counts how the atoms share the space.", "Our own script averages the atoms' charges, and gives any maximum of the density on a bond between two like atoms of a non-metal or metalloid to those atoms.", "The remaining notes are on the crystal's structure and ground state.", "In a crystal of molecules, the gap in r²SCAN+rVV10 was typically 35 to 45% narrower than by G₀W₀ in our tests."], "values": {"mean_charges_e": {"C": 0.25, "H": 0.05, "N": -1.22, "F": -0.69}, "charges_of_unlike_sites_e": {"C1": 0.03, "C2": 0.36, "C3": 0.03, "C4": 0.37, "C5": 0.76, "C6": 0.03, "C7": 0.01, "C8": 0.0, "C9": 0.51, "C10": 0.48, "C11": 0.48, "C12": 0.77, "C13": 0.05, "C14": -0.02, "C15": 0.02, "C16": 0.49, "C17": 0.05, "C18": 0.02, "H1": 0.08, "H2": 0.01, "H3": 0.01, "H4": 0.01, "H5": 0.03, "H6": 0.01, "H7": 0.09, "H8": 0.14, "H9": 0.0, "H10": 0.0, "H11": 0.09, "H12": 0.0, "H13": 0.08, "H14": 0.12, "H15": 0.05, "H16": 0.07}, "mean_basin_volumes_Å3": {"C": 9.5, "H": 6.5, "N": 15.3, "F": 15.4}}, "structure": {"cell": {"a": 6.184, "b": 8.67, "c": 14.635, "alpha": 105.69, "beta": 93.15, "gamma": 91.42}, "sites": [["C", "2i", 0.0147, 0.0129, 0.4513], ["C", "2i", 0.0257, 0.8561, 0.3734], ["C", "2i", 0.0286, 0.5562, 0.0491], ["C", "2i", 0.1554, 0.4322, 0.8844], ["C", "2i", 0.1856, 0.3666, 0.6239], ["C", "2i", 0.2576, 0.9877, 0.0994], ["C", "2i", 0.2626, 0.4171, 0.2942], ["C", "2i", 0.2762, 0.298, 0.3415], ["C", "2i", 0.3379, 0.8913, 0.8196], ["C", "2i", 0.3495, 0.1242, 0.0841], ["C", "2i", 0.3719, 0.6007, 0.5937], ["C", "2i", 0.3725, 0.6578, 0.894], ["C", "2i", 0.3757, 0.4756, 0.6373], ["C", "2i", 0.3745, 0.9113, 0.157], ["C", "2i", 0.4219, 0.0288, 0.8019], ["C", "2i", 0.4348, 0.5268, 0.3062], ["C", "2i", 0.4468, 0.808, 0.8767], ["C", "2i", 0.4604, 0.2877, 0.3979], ["H", "2i", 0.0405, 0.4091, 0.5938], ["H", "2i", 0.0676, 0.676, 0.0425], ["H", "2i", 0.065, 0.8841, 0.3073], ["H", "2i", 0.1179, 0.9178, 0.5677], ["H", "2i", 0.1117, 0.3407, 0.8177], ["H", "2i", 0.1572, 0.7851, 0.3926], ["H", "2i", 0.0985, 0.9437, 0.0667], ["H", "2i", 0.122, 0.4225, 0.2473], ["H", "2i", 0.1732, 0.5158, 0.0812], ["H", "2i", 0.1647, 0.0837, 0.4539], ["H", "2i", 0.1424, 0.2117, 0.3331], ["H", "2i", 0.3026, 0.3937, 0.9166], ["H", "2i", 0.3069, 0.8038, 0.1702], ["H", "2i", 0.3325, 0.0866, 0.7553], ["H", "2i", 0.489, 0.609, 0.9371], ["H", "2i", 0.4765, 0.1955, 0.4348], ["N", "2i", 0.1815, 0.2328, 0.6444], ["N", "2i", 0.1933, 0.5825, 0.8613], ["F", "2i", 0.1423, 0.834, 0.7785], ["F", "2i", 0.1933, 0.6117, 0.5392], ["F", "2i", 0.2356, 0.1973, 0.0277], ["F", "2i", 0.422, 0.6386, 0.2582]], "relaxed_in": "r²SCAN+rVV10", "starting_structure": "a measured one from the Crystallography Open Database"}, "ground_state": {"method": "r²SCAN+rVV10", "program": "our DFT code", "energy_above_hull_meV_per_atom": 304, "magnetic_order": "none"}, "notes_on_the_results": {"notes": ["The basins leave out 3% of the cell, where the density is under 0.001 electrons per bohr³.", "The remaining notes are on the crystal's structure and ground state.", "Its volume ends 6% smaller than in the measured structure from which it began. The calculation leaves out thermal and zero-point expansion."]}, "run_times": {"this_property": ["Our DFT code, r²SCAN+rVV10 single point with Bader charges (80 atoms, 64 k-points): 79 s on 16 vCPUs (Intel Xeon)."]}}